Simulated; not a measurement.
{"formula": "TlSr2AcS4", "space_group": "P2/m", "property": "relaxed structure and formation energy", "method": {"name": "r²SCAN+rVV10", "program": "our DFT code", "known_error": "On compounds with a large volume per atom in our tests, it missed measured formation enthalpies by 0.06 eV per atom and volumes by 1.7% on average."}, "notes": ["A learned potential took the relaxation's first steps, and DFT finished it. No distortion of lower symmetry was looked for, except any that an order of spins or orbitals brings, so the crystal may be unstable against one.", "The values with spin–orbit coupling rest on a further run, with no atom moved. All the others leave it out. In our tests on six compounds, our DFT code and VASP differed by 0.01 eV per atom on average in the coupling's effect on the formation energy.", "The hull is built from a list of measured and predicted phases of these elements, in the same method. Most of those were relaxed by a learned potential and then loosely by DFT, which in a few left the potential's cell as it was.", "Without spin–orbit coupling, which lowers free atoms of Tl, Pb, Bi and Po, the cohesive energy is too high.", "A label such as Sr1 counts that element's sites, in the structure's order.", "Our list of phases has no other structure of this formula, so none was compared.", "Actinium has no stable isotope, so this crystal is radioactive.", "Without spin–orbit coupling, a narrow gap in r²SCAN+rVV10 of a compound of Sb, Te, Hg or Tl can be too wide as well as too narrow."], "values": {"formation_energy_eV_per_atom": -2.06, "energy_above_hull_meV_per_atom": 73, "cohesive_energy_eV_per_atom": 4.86, "band_gap_eV": 1.12, "gap_is_direct": false, "least_direct_gap_eV": 1.8, "density_g_per_cm3": 5.33, "volume_Å3_per_atom": 28.61, "magnetic_order": "none", "formation_energy_with_spin_orbit_eV_per_atom": -2.04, "band_gap_with_spin_orbit_eV": 1.12, "least_direct_gap_with_spin_orbit_eV": 1.8, "dimensions_of_bonding": 3, "is_polar": false, "nearest_neighbours_Å": {"Sr–S": 2.95, "Ac–S": 2.99, "Tl–S": 3.12}, "neighbours": {"Tl": "6 S (2 at 3.12 and 4 at 3.18 Å) [TlS₆ octahedron, angles 86 to 94°]", "Sr1": "6 S (2 at 3.08 and 4 at 3.10 Å) [SrS₆ octahedron, angles 86 to 94°]", "Sr2": "6 S (2 at 2.95 and 4 at 2.96 Å) [SrS₆ octahedron, angles 86 to 94°]", "Ac": "6 S (2 at 2.99 and 4 at 3.05 Å) [AcS₆ octahedron, angles 87 to 93°]", "S1": "3 Sr (1 at 2.95 and 2 at 3.10 Å), 2 Ac at 3.05 Å and 1 Tl at 3.12 Å", "S2": "3 Sr (2 at 2.96 and 1 at 3.08 Å), 1 Ac at 2.99 Å and 2 Tl at 3.18 Å"}, "lowest_mixture_of_other_formulas": [{"formula": "SrAc2S4", "space_group": "I-42d", "share_of_atoms": 0.438, "formation_energy_eV_per_atom": -2.562, "structure_is_by_analogy": true}, {"formula": "SrS", "space_group": "Fm-3m", "share_of_atoms": 0.375, "formation_energy_eV_per_atom": -2.489, "structure_is_from": "the Materials Project"}, {"formula": "Tl2S", "space_group": "P3", "share_of_atoms": 0.188, "formation_energy_eV_per_atom": -0.418, "structure_is_from": "the Materials Project"}], "energy_above_that_mixture_meV_per_atom": 73}, "structure": {"cell": {"a": 7.45, "b": 4.332, "c": 7.486, "beta": 108.67}, "sites": [["Tl", "1a", 0, 0, 0], ["Sr", "1e", 0.5, 0.5, 0], ["Sr", "1g", 0.5, 0, 0.5], ["Ac", "1f", 0, 0.5, 0.5], ["S", "2m", 0.2528, 0, 0.739], ["S", "2n", 0.2641, 0.5, 0.2715]], "relaxed_in": "r²SCAN+rVV10", "before_relaxation": {"source": "a calculated one from the Alexandria database", "space_group": "P2/m", "cell": {"a": 7.485, "b": 4.367, "c": 7.558, "beta": 108.6}, "sites": [["Tl", "1a", 0, 0, 0], ["Sr", "1e", 0.5, 0.5, 0], ["Sr", "1g", 0.5, 0, 0.5], ["Ac", "1f", 0, 0.5, 0.5], ["S", "2m", 0.2514, 0, 0.7373], ["S", "2n", 0.2635, 0.5, 0.2734]]}}, "notes_on_the_results": {"notes": ["Through its 6 S, Tl shares edges with 2 Tl, 6 Sr and 4 Ac, and corners with 6 Sr. Through its 6 S, Sr1 shares edges with 4 Tl, 6 Sr and 2 Ac, and corners with 6 Ac. Through its 6 S, Sr2 shares edges with 2 Tl, 6 Sr and 4 Ac, and corners with 6 Tl. Through its 6 S, Ac shares edges with 4 Tl, 6 Sr and 2 Ac, and corners with 6 Sr.", "The formation energy is relative to hcp Tl, fcc Sr (ferromagnetic in r²SCAN+rVV10, unlike the real metal; the moments lower that metal by about 8 meV per Sr atom), fcc Ac and orthorhombic S₈.", "No moments survive from a start with parallel spins.", "The band gap is indirect, from the zone-boundary point k = (0, 0, 0.5) to Γ. The least direct gap lies at a point near k = (0.19, 0, −0.43). Here k is in the reciprocal axes of the conventional cell."]}, "run_times": {"relaxation_and_ground_state": ["The learned potential PET-MAD, first guess at the structure, which DFT may not use (8 atoms): 17 s on 4 vCPUs (Intel Xeon).", "Our DFT code, r²SCAN+rVV10 single point, 2 runs (8 atoms): 17 s (32 k-points) and 71 s (48 k-points, spin-polarised) on 4 vCPUs (Intel Xeon).", "Our DFT code, r²SCAN+rVV10 relaxation (8 atoms, 48 k-points, 8 steps): 95 s on 4 vCPUs (Intel Xeon).", "Our DFT code, r²SCAN+rVV10 relaxation (8 atoms, 168 k-points, 2 steps): 23 s on 16 vCPUs (Intel Xeon).", "Our DFT code, r²SCAN+rVV10 single point with band energies (8 atoms, 48 k-points, bands at 109 k-points): 13 s on 16 vCPUs (Intel Xeon).", "Our DFT code, r²SCAN+rVV10 single point with band energies, 4 runs (8 atoms, 48 k-points): from 20 s to 32 s (both of those: bands at 20 k-points) on 4 vCPUs (Intel Xeon), summing to 1.9 min.", "Our DFT code, r²SCAN+rVV10+SOC single point with band energies (8 atoms, 32 k-points, bands at 13 k-points): 29 s on 16 vCPUs (Intel Xeon).", "Together these used 38 vCPU-minutes."]}}